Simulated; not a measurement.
{"formula": "CrO3", "space_group": "Pnma", "property": "effective masses", "method": {"name": "r²SCAN+rVV10 without spin–orbit coupling or phonons, as the bare bands' conductivity masses, averaged over each edge's carriers at 300 K", "program": "The DFT code and BoltzTraP2 26.3.1"}, "notes": ["A carrier's mass is the harmonic mean over directions.", "The distance to the next band is the least at one k-point, among the states within 0.1 eV of the edge.", "Coordinates of k are in the reciprocal axes of the conventional cell.", "The remaining notes are on the crystal's structure and ground state.", "The gap in r²SCAN+rVV10 is typically 20 to 30% too narrow, by our tests."], "caution": "Some of these results are doubtful; see the notes after them.", "structure": {"cell": {"a": 5.573, "b": 7.77, "c": 5.006}, "sites": [["Cr", "4c", 0.2366, 0.25, 0.0595], ["O", "4c", 0.0305, 0.25, 0.3165], ["O", "8d", 0.1988, 0.088, 0.8786]], "relaxed_in": "r²SCAN+rVV10", "starting_structure": "a calculated one from the Materials Project"}, "values": {"electron_mass_mₑ": 1.2, "electron_masses_by_direction_mₑ": {"along a": 0.58, "along c": 2.5, "along b": 3.3}, "electron_density_of_states_mass_mₑ": 1.6, "effective_density_of_conduction_states_at_300_K_per_cm3": 5e+19, "conduction_bottom_at": "Γ", "distance_to_the_next_conduction_band_eV": 0.07, "hole_mass_mₑ": 3.2, "hole_masses_by_direction_mₑ": {"along b": 1.5, "along c": 4.5, "along a": 35}, "hole_density_of_states_mass_mₑ": 10, "effective_density_of_valence_states_at_300_K_per_cm3": 8.2e+20, "valence_top_at": "zone-boundary point k = (0.5, 0, 0)", "distance_to_the_next_valence_band_eV": 0.0}, "ground_state": {"method": "r²SCAN+rVV10", "program": "dft", "energy_above_hull_meV_per_atom": 64, "magnetic_order": "none"}, "notes_on_the_results": {"notes": ["Two bands meet at the valence top, to within 5 meV.", "The gap of these bands, 1.57 eV, is well under HSE06's with spin–orbit coupling, 2.67, so their edges may be other states than the real ones, or have other shapes.", "The remaining notes are on the crystal's structure and ground state.", "The crystal's relaxation began in space group Pna2_1 with 16 atoms in the primitive cell, and ended within 0.03 Å of the higher symmetry of space group Pnma.", "Another structure of this formula, one from the Materials Project in space group Ama2, lies 21 meV per atom below the crystal."], "on_the_method": {"known_error": "We have no test on bands as narrow as its holes', whose masses depend strongly on the functional, and whose real carriers often hop as small polarons."}}, "run_times": {"this_property": ["r²SCAN+rVV10 single point with band energies, 5 runs (16 atoms, 54 k-points): from 4 s (bands at 54 k-points) to 13 s (bands at 253 k-points) on 16 vCPUs, summing to 46 s.", "r²SCAN+rVV10 single point with band energies (16 atoms, 54 k-points, bands at 1 k-point): 11 s on 4 vCPUs (Intel Xeon).", "BoltzTraP2, band interpolation and Boltzmann transport (16 atoms, 6 bands, 554 irreducible k-points): 7 s on 4 vCPUs (AMD EPYC).", "Together these used 13 vCPU-minutes."]}}